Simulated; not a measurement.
{"formula": "C10H18CuN2O8", "space_group": "P2_1/c", "property": "magnetic ground state among collinear orders", "method": {"name": "r²SCAN+rVV10", "program": "dft", "known_error": "On insulators without a U in our tests, it told rightly whether a magnet has a net moment or is an antiferromagnet in 124 of 135, missed measured ordered moments by 0.4 μB on average, and gave an order to 9 of 22 that really have none. Its competing phases and elements may have used any of our builds. Put on one zero, their energies agreed within 0.13 meV per atom in nine of ten, but about one magnetic run in fifty ended in another state."}, "notes": ["The moments are spins alone, and a site's is that within a sphere whose radius is about 0.4 of its atom's shortest bond.", "A label such as O2 counts that element's sites, in the structure's order.", "r²SCAN binds monovalent Cu in oxides too weakly against divalent Cu and the metal, by about 0.1 eV for each Cu atom in our test against measurement. So it makes Cu₂O unstable against CuO and Cu, though the real one is stable.", "Without a U, the gap in r²SCAN+rVV10 of a compound with moments on an open d shell can be several times too narrow."], "caution": "Some of these results are doubtful; see the notes after them.", "structure": {"cell": {"a": 8.417, "b": 7.676, "c": 11.965, "beta": 118.22}, "sites": [["N", "4e", 0.4537, 0.2289, 0.9425], ["H", "4e", 0.077, 0.0053, 0.2283], ["H", "4e", 0.0766, 0.6896, 0.6892], ["H", "4e", 0.2163, 0.103, 0.8362], ["H", "4e", 0.2865, 0.7093, 0.4026], ["H", "4e", 0.366, 0.2057, 0.7482], ["H", "4e", 0.3689, 0.5764, 0.9454], ["H", "4e", 0.3981, 0.6713, 0.6526], ["H", "4e", 0.4578, 0.7129, 0.8679], ["H", "4e", 0.4925, 0.6145, 0.179], ["Cu", "2a", 0, 0, 0], ["C", "4e", 0.0011, 0.5493, 0.0812], ["C", "4e", 0.0138, 0.6251, 0.9729], ["C", "4e", 0.3088, 0.1455, 0.9335], ["C", "4e", 0.4069, 0.7097, 0.936], ["C", "4e", 0.4848, 0.2484, 0.8339], ["O", "4e", 0.0046, 0.6086, 0.1796], ["O", "4e", 0.031, 0.7269, 0.4364], ["O", "4e", 0.117, 0.5711, 0.6802], ["O", "4e", 0.2781, 0.1169, 0.0232]], "relaxed_in": "r²SCAN+rVV10", "starting_structure": "a measured one from the Crystallography Open Database"}, "values": {"magnetic_order": "antiferromagnetic", "kind_of_order_is_decided_in_this_method": true, "net_moment_μB_per_formula_unit": 0.0, "site_moments_μB": {"Cu": [0.71, -0.71], "O2": [0.05, -0.05]}, "list_of_orders": [{"order": "spins opposed in all of the Cu–Cu pairs at 7.11 Å and all at 8.42 Å", "energy_meV_per_magnetic_atom": -0.8}, {"order": "the ground state's order (spins opposed in all of the Cu–Cu pairs at 7.11 Å and none at 8.42 Å)", "energy_meV_per_magnetic_atom": -0.8}, {"order": "spins opposed in half of the Cu–Cu pairs at 7.11 Å and all at 8.42 Å", "energy_meV_per_magnetic_atom": -0.8}, {"order": "spins opposed in half of the Cu–Cu pairs at 7.11 Å and none at 8.42 Å", "energy_meV_per_magnetic_atom": -0.7}, {"order": "parallel spins", "energy_meV_per_magnetic_atom": 0}]}, "ground_state": {"method": "r²SCAN+rVV10", "program": "dft", "energy_above_hull_meV_per_atom": 211}, "notes_on_the_results": {"notes": ["By their coarse meshes of k-points, the list's energies can be several meV off.", "Its volume ends 5% smaller than in the measured structure from which it began. The calculation leaves out thermal and zero-point expansion.", "Spins are opposed in all of the Cu–Cu pairs at 7.11 Å and in none at 7.68 Å. The spins form alternating (001) layers, 5.3 Å apart. With its spins parallel, the net moment is 1.00 μB per formula unit, which counts the spin outside the spheres too. The spins lie 7.1 Å or more apart and hardly couple, so they would be paramagnetic at all but the lowest temperatures.", "This is the lowest state found from seven collinear starts. The list's distances and energies, per Cu, are from rougher runs with fewer k-points, on the structure relaxed from parallel spins. With the full k-points, and relaxed only where that promised a gain, this state lies 0.8 meV per Cu below parallel spins. Relaxing this order promised next to no gain, so its structure is the one to which the parallel start relaxed. The list leaves out further states, from 0.0 up."]}}